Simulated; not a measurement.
{"formula": "Rb2NaNbSe4", "space_group": "Fddd", "property": "orbital make-up of the electronic states", "method": {"name": "r²SCAN+rVV10, with Löwdin's projections of the states", "program": "our DFT code", "known_error": "In our tests on 61 crystals, our DFT code and VASP agreed within 0.05 eV on a centre and 1 point on a share nine times in ten, but another choice of orbitals often changes a share by 10 to 60% of itself, and typically moves a centre by 0.1 eV, or by 0.3 for an early metal's d and 0.7 for a metal's p."}, "notes": ["Our DFT code projects the states on free atoms' orbitals, made orthogonal by Löwdin's method, and our own script averages over energy, so counts and shares are approximate.", "A shell's centre is the mean energy of the middle 80% of its filled states, over all its element's atoms, and its marks are the means around their 10% and 90% points. Its count includes its share of the bonds, so a formally empty shell has one too.", "Energies are from the valence-band top, and states are counted down to −17 eV. A shell may have gaps between its marks, so its centre is a mean and needn't be a level. Weight in a distant band can pull a mark far out, and the centre too.", "The shares of the highest filled and the lowest empty state are means over any states that are degenerate with them. Those within 0.3 eV can differ, since a flatter band nearby can outweigh that state.", "The rest of the states lies in shells that aren't named, such as most elements' outer s, or in no orbital, as between the atoms. Most metals' empty p shells aren't projected on, so their neighbours' counts and shares take in part of that weight.", "These states are calculated without spin–orbit coupling, which would split Rb 4p and Se 4p.", "The remaining notes are on the crystal's structure and ground state.", "The gap in r²SCAN+rVV10 is typically 20 to 30% too narrow, by our tests."], "structure": {"origin_choice": 2, "cell": {"a": 6.771, "b": 13.801, "c": 23.461}, "sites": [["Rb", "16g", 0.125, 0.125, 0.4426], ["Na", "8a", 0.125, 0.125, 0.125], ["Nb", "8b", 0.125, 0.125, 0.625], ["Se", "32h", 0.076, 0.2719, 0.9342]], "relaxed_in": "r²SCAN+rVV10", "starting_structure": "a calculated one, made by putting other elements into a structure from the Materials Project or the Crystallography Open Database and relaxing it with the learned potential PET-OMat"}, "values": {"filled_shells": {"Rb 4p": {"electrons_per_atom": 6.0, "centre_eV": -10.35, "lower_mark_eV": -10.5, "upper_mark_eV": -10.3}, "Nb 4d": {"electrons_per_atom": 4.0, "centre_eV": null, "lower_mark_eV": null, "upper_mark_eV": -1.6}, "Se 4p": {"electrons_per_atom": 4.8, "centre_eV": -1.36, "lower_mark_eV": -2.4, "upper_mark_eV": -0.3}}, "shares_within_0.3_eV_of_the_valence_band_top_percent": {"Se 4p": 97, "Nb 4d": 1, "the rest": 2}, "shares_within_0.3_eV_of_the_conduction_band_bottom_percent": {"Nb 4d": 62, "Se 4p": 24, "the rest": 13}, "shares_of_the_highest_filled_state_percent": {"Se 4p": 98, "the rest": 2}, "shares_of_the_lowest_empty_state_percent": {"Nb 4d": 64, "Se 4p": 18, "the rest": 19}}, "ground_state": {"method": "r²SCAN+rVV10", "program": "our DFT code", "energy_above_hull_meV_per_atom": 39, "magnetic_order": "none"}, "notes_on_the_results": {"notes": ["Part of Nb 4d lies far down, among the s bands, which pull its lower mark down to −6.5 eV, and can pull its centre too, which comes out at −2.04 eV, so neither is given as a value.", "The highest energy at which Rb 4p holds most of the states is −10.18 eV, and the next band begins 7.50 eV above that."]}, "run_times": {"this_property": ["Our DFT code, r²SCAN+rVV10 single point with density of states (16 atoms, 5×5×5 k-mesh, 10×10×10 k-mesh for the density of states): 2.3 min on 16 vCPUs (Intel Xeon)."]}}